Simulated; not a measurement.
{"formula": "Au2InSb", "space_group": "R-3m", "property": "relaxed structure and formation energy", "method": {"name": "r²SCAN", "program": "dft", "known_error": "On compounds other than oxides and halides in our tests, it missed measured formation enthalpies by 0.06 eV per atom and volumes by 1.6% on average. Its competing phases and elements may have used any of our builds. Put on one zero, their energies agreed within 0.13 meV per atom in nine of ten, but about one magnetic run in fifty ended in another state."}, "notes": ["The values with spin–orbit coupling rest on a further run, with no atom moved. All the others leave it out.", "The hull is built from a list of measured and predicted phases of these elements, in the same method. Most of those were relaxed by a learned potential and then loosely by DFT, which in a few left the potential's cell as it was.", "In our tests the cohesive energies of 22 transition metals missed by 0.4 eV per atom on average, and a compound carries its elements' errors in proportion.", "The states at the Fermi level are averaged over about 0.1 eV.", "The formation energy is relative to fcc Au, tetragonal In and rhombohedral Sb."], "structure": {"cell": {"a": 4.107, "c": 18.857}, "sites": [["Au", "6c", 0, 0, 0.2502], ["In", "3a", 0, 0, 0], ["Sb", "3b", 0, 0, 0.5]], "relaxed_in": "r²SCAN", "before_relaxation": {"source": "a calculated one from the Alexandria database", "space_group": "R-3m", "cell": {"a": 4.04, "c": 20.06}, "sites": [["Au", "6c", 0, 0, 0.2496], ["In", "3a", 0, 0, 0], ["Sb", "3b", 0, 0, 0.5]]}}, "values": {"formation_energy_eV_per_atom": -0.101, "energy_above_hull_meV_per_atom": 66, "cohesive_energy_eV_per_atom": 3.05, "band_gap_eV": 0.0, "states_at_fermi_level_per_eV_per_atom": 0.44, "unenhanced_sommerfeld_coefficient_mJ_per_K2_per_mol_of_atoms": 1.04, "density_g_per_cm3": 11.41, "volume_Å3_per_atom": 22.95, "magnetic_order": "none", "formation_energy_with_spin_orbit_eV_per_atom": -0.098, "band_gap_with_spin_orbit_eV": 0.0, "states_at_fermi_level_with_spin_orbit_per_eV_per_atom": 0.46, "dimensions_of_bonding": 3, "is_polar": false, "nearest_neighbours_Å": {"Au–In": 2.84, "Au–Sb": 2.85}, "neighbours": {"Au": "3 In at 2.84 Å and 3 Sb at 2.85 Å", "In": "6 Au at 2.84 Å [octahedron]", "Sb": "6 Au at 2.85 Å [octahedron]"}, "shortest_distances_of_other_pairs_Å": {"Au–Au": 3.93, "In–Sb": 3.94}, "lowest_mixture_of_other_formulas": [{"formula": "Au3In2Sb", "space_group": "Cmcm", "share_of_atoms": 0.66, "formation_energy_eV_per_atom": -0.202, "structure_is_from": "Alexandria"}, {"formula": "AuSb2", "space_group": "Pa-3", "share_of_atoms": 0.21, "formation_energy_eV_per_atom": -0.059, "structure_is_from": "the Materials Project"}, {"formula": "Au10In3", "space_group": "P6_3/m", "share_of_atoms": 0.13, "formation_energy_eV_per_atom": -0.131, "structure_is_from": "the Materials Project"}], "energy_above_that_mixture_meV_per_atom": 62}, "notes_on_the_results": {"notes": ["DFT reaches this structure both by itself and after a learned potential has taken the relaxation's first steps. No distortion of lower symmetry was looked for, except any that an order of spins or orbitals brings, so the crystal may be unstable against one.", "The crystal lies 66 meV per atom above another structure of this formula, one built by analogy with a form of Pt₂InSb, in space group P-6m2. That structure has a formation energy of −0.167 eV per atom and 22.9 Å³ per atom, and is listed with 4 atoms in its primitive cell. On its own mesh of k-points, that structure's gap is zero in r²SCAN.", "No lower state came from starting with parallel or opposed spins."]}, "run_times": {"relaxation_and_ground_state": ["The learned potential PET-MAD, first guess at the structure, which DFT may not use (4 atoms): 11 s on 4 vCPUs (AMD EPYC).", "r²SCAN single point, 9 runs: from 6 s (4 atoms, 392 k-points, light settings) to 31 s (8 atoms, 196 k-points, spin-polarised, light settings) on 4 vCPUs (Intel Xeon), summing to 2.3 min.", "r²SCAN relaxation, 3 runs (4 atoms): from 7 s (196 k-points, 2 steps) to 23 s (196 k-points, 6 steps) on 4 vCPUs (Intel Xeon), summing to 44 s.", "r²SCAN relaxation (4 atoms, 2,560 k-points, 7 steps): 35 s on 16 vCPUs (Intel Xeon).", "r²SCAN single point with band energies (4 atoms, 500 k-points, bands at 264 k-points): 12 s on 4 vCPUs (Intel Xeon).", "r²SCAN single point with density of states (4 atoms, 1,568 k-points): 30 s on 4 vCPUs (Intel Xeon).", "r²SCAN+SOC single point with density of states (4 atoms, 1,568 k-points): 20 s on 16 vCPUs (Intel Xeon).", "Together these used 30 vCPU-minutes."]}}